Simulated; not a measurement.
{"formula": "YPt2Zn5", "space_group": "Immm", "property": "Bader charges", "method": {"name": "r²SCAN, with Bader's analysis of the density", "program": "our DFT code", "known_error": "In our tests on over 100 crystals, our DFT code's and VASP's mean charges of an element differed by 0.01 e in the median, and by about 0.3 e at most, in perchlorates, where our DFT code's match a calculation with all the electrons."}, "notes": ["Sites are numbered by element in the order of the structure's list, and are given only where an element's atoms differ by 0.05 e or more.", "A Bader charge is not an oxidation state: in a salt it's usually smaller, and in an alloy it also counts how the atoms share the space.", "Our own script averages the atoms' charges, and gives any maximum of the density on a bond between two like atoms of a non-metal or metalloid to those atoms.", "Electrons between the atoms, as in an electride, count as an atom's unless the density has a maximum there.", "The values leave out spin–orbit coupling."], "structure": {"cell": {"a": 3.783, "b": 7.479, "c": 9.692}, "sites": [["Y", "2a", 0, 0, 0], ["Pt", "4j", 0.5, 0, 0.238], ["Zn", "2d", 0.5, 0, 0.5], ["Zn", "8l", 0, 0.1869, 0.3574]], "relaxed_in": "r²SCAN", "starting_structure": "a calculated one from the Alexandria database"}, "values": {"mean_charges_e": {"Y": 1.81, "Pt": -1.41, "Zn": 0.2}, "charges_of_unlike_sites_e": {"Zn1": 0.13, "Zn2": 0.22}, "mean_basin_volumes_Å3": {"Y": 15.9, "Pt": 23.9, "Zn": 14.7}}, "ground_state": {"method": "r²SCAN", "program": "our DFT code", "energy_above_hull_meV_per_atom": 62, "magnetic_order": "none"}, "run_times": {"this_property": ["Our DFT code, r²SCAN single point with Bader charges (8 atoms, 640 k-points): 39 s on 4 vCPUs (AMD EPYC)."]}}